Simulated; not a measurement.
{"formula": "Y3WB7", "space_group": "Cmcm", "property": "orbital make-up of the electronic states", "method": {"name": "r²SCAN, with Löwdin's projections of the states", "program": "our DFT code", "known_error": "In our tests on 61 crystals, our DFT code and VASP agreed within 0.05 eV on a centre and 1 point on a share nine times in ten, but another choice of orbitals often changes a share by 10 to 60% of itself, and typically moves a centre by 0.1 eV, or by 0.3 for an early metal's d and 0.7 for a metal's p."}, "notes": ["Our DFT code projects the states on free atoms' orbitals, made orthogonal by Löwdin's method, and our own script averages over energy, so counts and shares are approximate.", "A shell's centre is the mean energy of the middle 80% of its filled states, over all its element's atoms, and its marks are the means around their 10% and 90% points. Its count includes its share of the bonds, so a formally empty shell has one too.", "Energies are from the Fermi level, and states are counted down to −17 eV. A shell may have gaps between its marks, so its centre is a mean and needn't be a level. Weight in a distant band can pull a mark far out, and the centre too.", "Densities of states are of both spins, and are converged to about 5%, except beside narrow peaks and in dips. Those at the Fermi level are averaged over about 0.1 eV, so beside a steep edge they take in its tail.", "The rest of the states lies in shells that aren't named, such as most elements' outer s, or in no orbital, as between the atoms. Most metals' empty p shells aren't projected on, so their neighbours' counts and shares take in part of that weight.", "The d shell of Y is wide enough to take in part of the neighbours' states, so its weight in the filled states and at the Fermi level can be too high.", "These states are calculated without spin–orbit coupling, which would split W 5d."], "values": {"filled_shells": {"Y 4d": {"electrons_per_atom": 2.0, "centre_eV": -3.03, "lower_mark_eV": -8.5, "upper_mark_eV": -0.5}, "W 5d": {"electrons_per_atom": 4.7, "centre_eV": -3.5, "lower_mark_eV": -8.4, "upper_mark_eV": -1.0}, "B 2p": {"electrons_per_atom": 2.5, "centre_eV": -3.78, "lower_mark_eV": -8.3, "upper_mark_eV": -1.4}}, "states_at_the_fermi_level_per_eV_per_atom": 0.12, "mean_states_per_eV_per_atom_in_ranges_from_the_fermi_level": {"−1.5 to 0 eV": 0.28, "−0.3 to 0 eV": 0.18, "0 to 0.3 eV": 0.21, "0 to 1.5 eV": 0.22}, "shares_at_the_fermi_level_percent": {"Y 4d": 43, "B 2p": 26, "W 5d": 24, "the rest": 7}, "states_at_the_fermi_level_per_eV_per_atom_of_its_element": {"Y 4d": 0.19, "W 5d": 0.32, "B 2p": 0.051}}, "structure": {"cell": {"a": 3.468, "b": 15.998, "c": 9.484}, "sites": [["Y", "4c", 0, 0.2436, 0.25], ["Y", "8f", 0, 0.1066, 0.5602], ["W", "4c", 0, 0.0536, 0.25], ["B", "4c", 0, 0.4563, 0.25], ["B", "8f", 0, 0.2724, 0.5338], ["B", "8f", 0, 0.3655, 0.6474], ["B", "8f", 0, 0.4802, 0.5924]], "relaxed_in": "r²SCAN", "starting_structure": "a measured one from the Crystallography Open Database"}, "ground_state": {"method": "r²SCAN", "program": "our DFT code", "energy_above_hull_meV_per_atom": 0, "magnetic_order": "none"}, "notes_on_the_results": {"notes": ["Within 1.5 eV of the Fermi level the density of states, per eV and atom and averaged over about 0.1 eV, is highest (0.39) at the lower end of that range. Within 1.5 eV of the Fermi level it is lowest (0.10) at −0.05 eV."]}, "run_times": {"this_property": ["Our DFT code, r²SCAN single point with density of states (22 atoms, 484 k-points, 2,527-point k-mesh for the density of states): 1.7 min on 16 vCPUs (AMD EPYC)."]}}